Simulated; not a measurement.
{"formula": "BaLaGaS4", "space_group": "P2_1/m", "property": "phonon spectrum", "method": {"name": "harmonic phonons by finite displacements in r²SCAN+rVV10", "program": "Our DFT code for the forces and phonopy 4.13 for the interpolation, with our own scripts for the force constants and sums", "known_error": "In our tests of r²SCAN, 11 of 136 crystals with a measured structure had an imaginary mode, and in 7 crystals whose lowest mode was at 20i to 73i cm⁻¹, VASP's lay within 9 cm⁻¹ of it."}, "notes": ["The force constants are from frozen waves at 8 distinct wavevectors, on a superlattice that is at least 13 Å across.", "The LO–TO splitting is from Born charges and ε∞ found by perturbation theory in our DFT code with r²SCAN.", "The optical frequencies at Γ are without the shift of the longitudinal modes.", "The zone's boundary is listed only where a wave doubles the cell.", "The dispersion's lines are in the reciprocal axes of the conventional cell, and run from Γ up to the wave that doubles the primitive cell. A point with * is interpolated, which is least sure for the lowest branches, and can make a real mode imaginary. At ζ = 0 the longitudinal modes have their shift for that direction.", "A negative frequency is an imaginary one.", "Wavevectors q are in the reciprocal axes of the conventional cell.", "The remaining notes are on the crystal's structure and ground state.", "The gap in r²SCAN+rVV10 is typically 20 to 30% too narrow, by our tests."], "caution": "Some of these results are doubtful; see the notes after them.", "values": {"has_imaginary_modes": true, "most_imaginary_frequency_cm-1": -55, "most_imaginary_at": "Γ", "highest_frequency_cm-1": 396, "optical_frequencies_at_gamma_cm-1": [-55, 49, 62, 66, 72, 76, 83, 87, 92, 102, 109, 112, 124, 128, 130, 134, 145, 150, 154, 172, 175, 177, 186, 191, 200, 210, 212, 228, 244, 256, 270, 340, 342, 354, 357, 361, 366, 378, 385], "highest_longitudinal_frequency_at_gamma_cm-1": 396, "frequencies_at_zone_boundary_cm-1": {"q = (0, 0, 1/2)": [-53, 38, 46, 46, 54, 59, 70, 76, 79, 85, 88, 97, 98, 110, 112, 112, 129, 133, 135, 145, 148, 154, 169, 178, 181, 187, 191, 195, 211, 212, 247, 250, 259, 273, 340, 341, 359, 360, 364, 379, 381, 392], "q = (1/2, 0, 1/2)": [-50, -22, 38, 42, 53, 62, 72, 82, 83, 85, 92, 93, 103, 106, 107, 118, 127, 130, 132, 137, 140, 159, 178, 182, 182, 188, 188, 194, 217, 219, 237, 246, 266, 278, 340, 341, 357, 362, 365, 368, 382, 390], "q = (1/2, 0, 0)": [-50, -28, 58, 63, 65, 65, 70, 71, 72, 81, 88, 88, 103, 106, 110, 119, 127, 128, 132, 139, 140, 159, 170, 177, 188, 188, 191, 198, 212, 222, 231, 251, 264, 287, 340, 342, 355, 360, 363, 370, 385, 389], "q = (0, 1/2, 0)": [35, 35, 53, 53, 63, 63, 68, 68, 80, 80, 97, 97, 105, 105, 120, 120, 127, 127, 143, 143, 160, 160, 172, 172, 197, 197, 205, 205, 220, 220, 237, 237, 249, 249, 355, 355, 360, 360, 362, 362, 378, 378], "q = (0, 1/2, 1/2)": [39, 39, 56, 56, 68, 68, 76, 76, 89, 89, 91, 91, 103, 103, 114, 114, 128, 128, 142, 142, 159, 159, 171, 171, 202, 202, 207, 207, 220, 220, 238, 238, 244, 244, 354, 354, 362, 362, 364, 364, 379, 379], "q = (1/2, 1/2, 1/2)": [50, 50, 56, 56, 66, 66, 70, 70, 83, 83, 94, 94, 105, 105, 113, 113, 129, 129, 136, 136, 154, 154, 180, 180, 197, 197, 213, 213, 215, 215, 234, 234, 254, 254, 354, 354, 362, 362, 368, 368, 372, 372], "q = (1/2, 1/2, 0)": [51, 51, 54, 54, 64, 64, 72, 72, 79, 79, 98, 98, 105, 105, 112, 112, 130, 130, 137, 137, 157, 157, 180, 180, 195, 195, 211, 211, 214, 214, 237, 237, 254, 254, 354, 354, 361, 361, 370, 370, 371, 371]}, "dispersion_cm-1": {"(ζ, 0, 0)": {"ζ = 0": [-55, 0, 0, 0, 49, 62, 66, 73, 76, 83, 87, 92, 102, 109, 112, 125, 128, 131, 134, 149, 154, 162, 172, 175, 179, 186, 191, 200, 211, 228, 244, 251, 256, 290, 340, 342, 357, 357, 361, 370, 378, 396], "ζ = 1/4*": [-54, -15, 38, 49, 52, 63, 67, 72, 75, 80, 87, 89, 103, 110, 116, 117, 124, 131, 136, 142, 151, 157, 173, 176, 185, 187, 190, 199, 213, 224, 235, 252, 260, 289, 340, 342, 356, 359, 362, 370, 381, 394], "ζ = 1/2": [-50, -28, 58, 63, 65, 65, 70, 71, 72, 81, 88, 88, 103, 106, 110, 119, 127, 128, 132, 139, 140, 159, 170, 177, 188, 188, 191, 198, 212, 222, 231, 251, 264, 287, 340, 342, 355, 360, 363, 370, 385, 389]}, "(0, ζ, 0)": {"ζ = 0": [0, 0, 0, 32, 49, 66, 72, 73, 76, 83, 87, 92, 102, 111, 112, 124, 128, 130, 135, 145, 149, 154, 172, 175, 177, 191, 200, 210, 211, 228, 228, 244, 256, 270, 342, 354, 357, 361, 363, 366, 378, 385], "ζ = 1/6*": [-6, 19, 30, 47, 53, 66, 70, 73, 79, 80, 84, 95, 99, 112, 115, 124, 128, 128, 139, 143, 148, 158, 172, 176, 179, 193, 202, 210, 211, 227, 230, 242, 254, 267, 344, 355, 356, 361, 365, 365, 377, 384], "ζ = 1/4*": [6, 28, 40, 55, 55, 67, 70, 72, 78, 81, 84, 98, 98, 112, 117, 123, 127, 127, 142, 143, 148, 160, 171, 175, 184, 196, 203, 208, 211, 228, 232, 241, 251, 264, 347, 355, 356, 360, 364, 367, 375, 383], "ζ = 1/2": [35, 35, 53, 53, 63, 63, 68, 68, 80, 80, 97, 97, 105, 105, 120, 120, 127, 127, 143, 143, 160, 160, 172, 172, 197, 197, 205, 205, 220, 220, 237, 237, 249, 249, 355, 355, 360, 360, 362, 362, 378, 378]}, "(0, 0, ζ)": {"ζ = 0": [-55, 0, 0, 0, 49, 62, 66, 72, 76, 83, 87, 92, 102, 109, 112, 128, 129, 134, 145, 149, 150, 154, 172, 175, 180, 186, 191, 200, 211, 211, 244, 251, 256, 277, 340, 342, 357, 359, 361, 378, 384, 394], "ζ = 1/4*": [-54, 22, 27, 47, 53, 57, 66, 73, 74, 86, 89, 90, 101, 110, 113, 122, 128, 134, 143, 145, 149, 154, 171, 178, 179, 187, 191, 198, 211, 212, 246, 251, 258, 275, 340, 341, 358, 359, 363, 379, 383, 393], "ζ = 1/2": [-53, 38, 46, 46, 54, 59, 70, 76, 79, 85, 88, 97, 98, 110, 112, 112, 129, 133, 135, 145, 148, 154, 169, 178, 181, 187, 191, 195, 211, 212, 247, 250, 259, 273, 340, 341, 359, 360, 364, 379, 381, 392]}}, "density_of_states": {"bin_width_cm-1": 20, "percent_of_modes": [1, 3, 6, 10, 9, 8, 8, 6, 5, 7, 6, 4, 5, 2, 0, 0, 0, 8, 9, 3], "percent_imaginary": 1.2}, "mean_frequency_cm-1": null, "zero_point_energy_meV_per_atom": null, "vibrational_entropy_J_per_K_mol_atoms": null, "isochoric_heat_capacity_J_per_K_mol_atoms": null}, "structure": {"cell": {"a": 6.636, "b": 6.661, "c": 8.529, "beta": 108.08}, "sites": [["Ba", "2e", 0.2369, 0.25, 0.4342], ["La", "2e", 0.2712, 0.25, 0.9452], ["Ga", "2e", 0.723, 0.25, 0.8125], ["S", "2e", 0.9171, 0.25, 0.6379], ["S", "2e", 0.9212, 0.25, 0.0805], ["S", "4f", 0.4923, 0.5087, 0.7655]], "relaxed_in": "r²SCAN+rVV10", "starting_structure": "a calculated one from the Alexandria database"}, "ground_state": {"method": "r²SCAN+rVV10", "program": "our DFT code", "energy_above_hull_meV_per_atom": 4, "magnetic_order": "none"}, "notes_on_the_results": {"notes": ["There are imaginary modes at 4 of the 8 wavevectors that were calculated. The lowest calculated mode is 55i cm⁻¹ at Γ. It has 77% of its kinetic energy on S and 21% on La, and moves the atoms mostly along b. S moves furthest. So the crystal would distort at 0 K, unless zero-point motion prevents it. Heat can make such a structure stable, which harmonic phonons can't show.", "The sums over the modes don't count as values, since they need every mode to be real. With every imaginary mode, which is 1.2% of all, taken as a real one of the same size, the sums over the zone give a mean frequency of 180 cm⁻¹, a zero-point energy of 33.4 meV per atom, and at 298 K an entropy of 34.8 and a heat capacity of 23.0 J/(K·mol of atoms). The lowest gap in the spectrum runs from 290 to 340 cm⁻¹."]}, "run_times": {"this_property": ["Our DFT code, r²SCAN+rVV10 single point, 110 runs: from 12 s (14 atoms, 96 k-points) to 46 s (28 atoms, 48 k-points) on 16 vCPUs (AMD EPYC), summing to 51 min.", "Our DFT code, r²SCAN DFPT permittivity and Born charges with their ground state (14 atoms, 48 k-points, further k-points of its own for the field's response): 49 s on 16 vCPUs (AMD EPYC).", "phonopy, phonon spectrum and thermal properties from given force constants (14 atoms): 4 s on 4 vCPUs (AMD EPYC).", "phonopy, phonon density of states from given force constants (14 atoms): 3 s on 4 vCPUs (AMD EPYC).", "phonopy, phonon dispersion from given force constants (14 atoms): 2 s on 4 vCPUs (AMD EPYC).", "Together these used 14 vCPU-hours."]}}